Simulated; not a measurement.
{"series": "Competing phases: rutile TiO₂ with n times 1 Ga for Ti and 1 interstitial Li, in the lowest arrangement found, stress-free", "what_changes": "the share", "about": "These values are gathered from the members' own records, and the series may have further members that aren't given here. A pair of members is compared in the methods that have both. The methods disagree on it if two put it in opposite orders, each by more than any stated margin, and it's otherwise too close to tell if one is within that margin. Signs are counted likewise. A percentage is null where the mean size is within the margin. Agreement between methods doesn't show that they're right.", "quantities": [{"quantity": "the anatase phase's energy over the rutile one's, in meV per formula unit", "methods_and_checks": [{"for": ["n = 0"], "about": "DFT in VASP at 0 K, in small ordered cells, from structures that the learned potential PET-MAD proposed. Each functional has its own relaxations, but for HSE06, which is on the r²SCAN+rVV10 structures. Of the checks against measurements that bear on such cells, r²SCAN+rVV10 passed none and missed 1, as the members' records say. Every method here puts undoped anatase, brookite and α-PbO₂-type TiO₂ below rutile, though all three are measured to lie above it."}, {"for": ["n = 1 in 16 formula units, Ti₁₅GaLiO₃₂", "n = 1 in 8 formula units, Ti₇GaLiO₁₆", "n = 2 in 8 formula units, Ti₆Ga₂Li₂O₁₆"], "about": "DFT in VASP at 0 K, in small ordered cells, from structures that the learned potential PET-MAD proposed. Each functional has its own relaxations, but for HSE06, which is on the r²SCAN+rVV10 structures. Of the checks against measurements that bear on such cells, r²SCAN+rVV10 passed none and missed 1, as the members' records say. A doped cell is one arrangement in one shape of cell, either of which can decide the sign of a change. Every method here puts undoped anatase, brookite and α-PbO₂-type TiO₂ below rutile, though all three are measured to lie above it."}], "members": [{"member": "n = 0", "r²SCAN+rVV10": -4.3, "PBEsol": -62.8, "LDA": -34.6, "HSE06": -91.3}, {"member": "n = 1 in 16 formula units, Ti₁₅GaLiO₃₂", "r²SCAN+rVV10": -7.8, "PBEsol": -60.9, "LDA": -36.7, "HSE06": -93.2}, {"member": "n = 1 in 8 formula units, Ti₇GaLiO₁₆", "note": "As the cell repeats, its added Ga and Li atoms form endless rows of sites under 4.7 Å apart.", "r²SCAN+rVV10": -33.9, "PBEsol": -83.4, "LDA": -56.8, "HSE06": -117.4}, {"member": "n = 2 in 8 formula units, Ti₆Ga₂Li₂O₁₆", "note": "As the cell repeats, its added Ga and Li atoms form endless sheets of sites under 4.7 Å apart. The rutile cell ends in another form in PBEsol than in r²SCAN+rVV10 and the LDA, so their values are for different structures, in which some distances differ by about 0.8 Å or more, even at one volume. The functionals end in different forms of the rutile cell, whose framework's bonds number 48 in r²SCAN+rVV10, 44 in PBEsol and 48 in the LDA. HSE06's energy for the rutile cell isn't for the form that r²SCAN+rVV10 kept, but for another of that functional's relaxed forms, which HSE06 puts 36 meV per formula unit lower.", "r²SCAN+rVV10": -33.6, "PBEsol": -62.9, "LDA": -62.1, "HSE06": -68.0}], "agreement": {"margin": 1.5, "all methods": {"on_each_member's_sign": {"agree": 4, "disagree": 0}, "on_each_pair's_order": {"agree": 2, "disagree": 4}}, "PBEsol against r²SCAN+rVV10": {"on_each_member's_sign": {"agree": 4, "disagree": 0}, "on_each_pair's_order": {"agree": 3, "disagree": 1, "too_close_to_tell": 2}, "mean_difference": -47.6, "mean_absolute_difference_as_percent_of_the_mean_size": 239.2, "mean_absolute_difference_in_changes_between_members_as_percent_of_their_mean_size": 79.6}, "LDA against r²SCAN+rVV10": {"on_each_member's_sign": {"agree": 4, "disagree": 0}, "on_each_pair's_order": {"agree": 5, "disagree": 0, "too_close_to_tell": 1}, "mean_difference": -27.6, "mean_absolute_difference_as_percent_of_the_mean_size": 138.9, "mean_absolute_difference_in_changes_between_members_as_percent_of_their_mean_size": 19.7}, "HSE06 against r²SCAN+rVV10": {"on_each_member's_sign": {"agree": 4, "disagree": 0}, "on_each_pair's_order": {"agree": 3, "disagree": 2, "too_close_to_tell": 1}, "mean_difference": -72.6, "mean_absolute_difference_as_percent_of_the_mean_size": 364.7, "mean_absolute_difference_in_changes_between_members_as_percent_of_their_mean_size": 139.4}}}]}